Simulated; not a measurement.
{"formula": "BaLaFeTiO6", "space_group": "F-43m", "property": "magnetocrystalline anisotropy and orbital moments", "method": {"name": "r²SCAN with spin–orbit coupling, in the projected form, by second variation", "program": "dft", "known_error": "On insulators with first-row d³ or high-spin d⁵ ions in our tests, it missed the measured anisotropy by up to 0.35 meV per magnetic atom. On eight of those in the DFT code, second variation missed by up to 0.13 meV, which was half of that crystal's measured value, and gave the wrong sign for one with a tiny anisotropy. r²SCAN has no unique form for spins that can tilt. On 60 random magnets with small cells, in the DFT code but with older PAW data and coarser k-meshes, the spin–orbit part in its multicollinear form, which we trust less, differed from the projected form's by a median of 21%, and had the other sign for 6. In the projected form, second variation came within 10% of self-consistent runs for 56 of the 58 of those that had both."}, "notes": ["In the calculated order, spins are opposed in half of the Fe–Fe pairs at 5.61 Å and in all at 7.93 Å. The real crystal's pattern can be another.", "The anisotropy is for 0 K, and includes the dipolar energy. We haven't tested the orbital moments against measurements.", "The remaining notes are on the crystal's structure and ground state.", "In our tests on oxides, the gap in r²SCAN with a U missed measured ones by 0.5 eV on average, and was about as often too wide as too narrow.", "r²SCAN+U can choose the wrong magnetic order, or give one to a crystal that really has none."], "caution": "Some of these results are doubtful; see the notes after them.", "structure": {"cell": {"a": 7.931}, "sites": [["Ba", "4a", 0, 0, 0], ["La", "4b", 0.5, 0.5, 0.5], ["Fe", "4c", 0.25, 0.25, 0.25], ["Ti", "4d", 0.75, 0.75, 0.75], ["O", "24g", 0.5034, 0.25, 0.25]], "relaxed_in": "r²SCAN+U (U = 2.5 eV on Fe and 1.4 eV on Ti)", "starting_structure": "a calculated one from the Materials Project"}, "values": {"anisotropy_constant_MJ_per_m3": -0.063, "anisotropy_energy_meV_per_magnetic_atom": -0.049, "easy_plane_at_right_angles_to": "[1 −1 1]", "direction_is_clear_of_the_known_error": false, "orbital_moments_μB": {"spins along [1 −1 1]": {"Fe": 0.016}, "spins along [110]": {"Fe": 0.016}}}, "ground_state": {"method": "r²SCAN+U", "program": "dft", "energy_above_hull_meV_per_atom": 51, "magnetic_order": "antiferromagnetic"}, "notes_on_the_results": {"notes": ["Spin–orbit coupling is added to the collinear state by second variation. In r²SCAN the spin moments within atomic spheres are Fe ±3.90, O ±0.10 μB. This calculation leaves out the U, so its moments and gap differ from the ground state's. Without spin–orbit coupling, and on a rough k-mesh, the gap is about 1.7 eV.", "The spins come out lying in the plane at right angles to [1 −1 1]. Along [1 −1 1] they cost 0.049 meV per magnetic atom more, so K = −0.063 MJ/m³. K is less than semilocal functionals usually miss by in an insulator, so which direction is easier isn't settled. The order has less symmetry than the crystal, and this is for the domain whose spins are reversed by the shortest step along [101] and kept by that along [011].", "In meV per magnetic atom, the energy along [110] less that along [1 −1 1] is made of +0.004 from spin–orbit coupling in second variation and −0.053 from the dipolar fields between the atoms (without a sample's shape). Half the change in each element's spin–orbit energy is Ba +0.000, La +0.000, Fe +0.003, Ti +0.000, O +0.000. That splits what two elements cause together equally between them, and would add up to the first part if second order were exact.", "Orbital moments are means over a site's atoms, projected on orthogonalised (Löwdin) atomic orbitals, in second variation, and positive where parallel to the atom's spin.", "The dipolar part is summed over the spin density of the run without spin–orbit coupling. It leaves out each atom's field on itself, taking an atom to be all the points that lie nearest to it.", "In its projected form, r²SCAN sees the spin density only along the direction that is being tested, so a tilt of the spins away from that direction has no exchange field.", "The finest k-mesh has 256 points, with a smearing of 0.05 eV. The directions are compared by their free energies at that smearing. The PAW data and the cutoff, of 594 eV, are the defaults of the DFT code."]}, "run_times": {"this_property": ["r²SCAN single point (20 atoms, 32 k-points, spin-polarised): 16 s on 4 vCPUs (Intel Xeon).", "NumPy and SciPy, dipolar sum over the spin density: 13 s on 4 vCPUs (Intel Xeon).", "r²SCAN single point with force-theorem magnetic anisotropy, continued from the converged state, 2 runs (20 atoms, 32 k-points, spin-polarised): 67 s and 3.3 min (256-point k-mesh for the non-self-consistent bands) on 4 vCPUs (Intel Xeon).", "Together these used 19 vCPU-minutes."]}}